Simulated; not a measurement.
{"step": "COOH* → COH* + O*", "face": "Ru(10-15)", "about": "Part of a network of reactions for the thermal atomic layer deposition of Ru on itself. The slab was cut from the crystal at rev-vdW-DF2's lattice (a = 2.711, c = 4.276 Å), and is 7.2 Å thick, with its lowest 50% of atoms held. It has narrow (0001) terraces, between steps of both close-packed sorts. In rev-vdW-DF2's tests of this slab with Cl, CO and an adatom, a finer k-mesh than the energies' moved an energy of adsorption by up to 0.01 eV (0.6%), a wider cell (where the site was the same) by 0.01 eV (0.6%), and more held layers by 0.13 eV (7.0%), where the percentages are of those energies' mean size.", "method": "Plane-wave PAW DFT in our DFT code. rev-vdW-DF2 made the structures and vibrations, from starts that learned potentials proposed, and r²SCAN+rVV10, optB88-vdW and RPBE are single points on those structures. optB88-vdW is close kin to rev-vdW-DF2, so their agreement shows little, and RPBE has no dispersion, so it binds large fragments too weakly. A star marks what is adsorbed. Each fragment is alone in its cell on a clean face, where a film that grows is crowded and rough. Energies are electronic, with no zero-point energy unless they say so. The slab is Ru80, with its lowest 40 atoms held, in a cell of 1.35 nm² by 22.5 Å, with a dipole correction. Its k-mesh is 2×2 shifted for structures and 3×3 for energies, which are extrapolated from a Gaussian smearing of 0.2 eV. Each energy had a search for lower electronic states. rev-vdW-DF2's also tested for a magnet, and the other methods have spin only where it found one. Wavenumbers are with the slab held still, so by the reduced mass the stretch of a bond to one of its atoms is too low, by up to about half where that atom is much the lighter. Reactants and products are each at their lowest found, and apart, from runs that aren't among those timed here. Atoms count as bonded within 1.22 times the sum of their covalent radii plus 0.1 Å, and hollows of different stacking aren't told apart.", "search": "The learned potential PET-MAD began 18 scans and 40 guesses with the bonds half made, and refined the lowest, which it also tried at 24 other places. Another learned potential climbed from 32 copies of the lowest tops. DFT tried 3 of the lowest paths, and a lower one may exist. Moves between sites and conformers are taken to be faster than the step. One calculator jumped between all these structures, which is the likely cause of any warning on its trajectory's energy.", "known_errors": ["Against 15 barriers of small molecules on Ru, Rh, Ir and NiAl, derived from measurements (three are those of functionals that match molecular beams, one of them RPBE), the mean absolute error was 0.41 eV (46% of the mean size) in rev-vdW-DF2, 0.50 (55%) in r²SCAN+rVV10, 0.35 (39%) in optB88-vdW and 0.16 (18%) in RPBE. On average rev-vdW-DF2 put the 7 from the gas 0.56 eV (77%) too low, the 5 splittings on the surface 0.29 eV (31%) too low and the 3 recombinations 0.28 eV (22%) too high. In rev-vdW-DF2, 29 differences between them of over 0.2 eV (0.87 on average) were 58% off, and 86% had the right sign. So rev-vdW-DF2 missed our pass mark (0.2 eV and 25%, with differences under 50% off and 85% right in sign). RPBE met it. Trends between faces are barely tested. No measured case had a halogen, a precursor or a large ligand, or was on Mo or a silicide.", "A random 162 steps were searched again on PET-MAD alone, about three times as hard and from another seed. In rev-vdW-DF2 its top was over 0.1 eV lower (about 14% of a typical barrier) in 24, and that much higher in 11. Only 10 of the lower ones were converged saddles that lead to the products, and those were at most 0.5 eV lower.", "As a test of the program alone, VASP made r²SCAN+rVV10 single points on the same structures for 1099 steps of smaller fragments without spin. Its barriers differed from our DFT code's by a mean 0.004 eV (0.6% of their mean size), and by at most 0.03."], "outcome": "The top is a saddle that was converged on DFT's forces, with a negative curvature along its mode. DFT relaxations from its two sides gave the structures before and after it. Those could stop at 0.05 eV/Å, so either may be a shelf and no true minimum.", "top_above_the_reactants_eV": {"r²SCAN+rVV10": 1.0, "optB88-vdW": 1.02, "RPBE": 1.38}, "reaction_energy_eV": {"rev-vdW-DF2": -0.6, "r²SCAN+rVV10": -0.69, "optB88-vdW": -0.49, "RPBE": -0.27, "range": "0.42 eV, 82% of their mean size (0.20 eV without RPBE)", "signs": "agree"}, "rates": {"about": "By transition-state theory, at kT/h over the highest in free energy of the top and the two sides, with no tunnelling, diffusion or count of equivalent paths. Where two fragments meet, a constant is per site, and is to be multiplied by both coverages. The adsorbate's atoms vibrate harmonically on a rigid slab, with imaginary modes and those under 50 cm⁻¹ raised to that, which understates the entropy of what is loosely bound.", "°C": [200, 300, 400], "forward": {"rev-vdW-DF2_zero_point_change_to_the_top_eV": -0.09, "rev-vdW-DF2_prefactor_over_the_top_at_300_°C_per_s": "1.6e+12", "log10_rate_constant_per_s": {"rev-vdW-DF2": [2.8, 4.4, 5.6], "r²SCAN+rVV10": [2.4, 4.2, 5.4], "optB88-vdW": [2.2, 4.0, 5.2], "RPBE": [-1.7, 0.8, 2.5], "range": [4.5, 3.6, 3.1], "range_without_RPBE": [0.6, 0.4, 0.4]}}, "backward": {"rev-vdW-DF2_zero_point_change_to_the_top_eV": 0.0, "rev-vdW-DF2_prefactor_over_the_top_at_300_°C_per_s": "2.7e+12", "log10_rate_constant_per_s": {"rev-vdW-DF2": [-4.3, -1.4, 0.6], "r²SCAN+rVV10": [-5.6, -2.4, -0.2], "optB88-vdW": [-3.8, -0.9, 1.0], "RPBE": [-5.2, -2.1, 0.0], "range": [1.8, 1.5, 1.2], "range_without_RPBE": [1.8, 1.5, 1.2]}}}, "in_rev-vdW-DF2": {"apart": {"COOH*": "O to 1 Ru; C to 1 Ru", "COH*": "C to 4 Ru", "O*": "O to 2 Ru"}, "along_the_path": {"before": {"eV_against_the_top_on_the_structures_mesh": -0.75, "parting_O1–C2_Å": 1.35, "bonded": "O to 2 Ru; C to 2 Ru"}, "top": {"eV_against_the_top_on_the_structures_mesh": 0.0, "parting_O1–C2_Å": 1.91, "bonded": "O to 2 Ru; C to 2 Ru"}, "after": {"eV_against_the_top_on_the_structures_mesh": -0.55, "parting_O1–C2_Å": 3.26, "bonded": "O to 2 Ru; C to 2 Ru"}}, "at_the_top": {"bonds_to_the_slab_Å": {"O1–Ru(s)": [1.95, 2.06], "C2–Ru(s)": [2.0, 2.04]}, "own_bonds_Å": {"C2–O3": 1.32, "O3–H4": 0.99}, "bader_charge_e": -0.88, "bader_charges_e": {"O1": -0.79, "C2": 0.47, "O3": -1.11, "H4": 0.56}, "work_function_eV": {"clean": 4.87, "with_it": 4.95}, "d_band_centre_of_the_bonded_atoms_when_clean_eV": -1.42, "largest_move_of_a_slab_atom_Å": 0.11, "wavenumbers_cm-1": "432i 148 166 277 324 358 393 479 573 1146 1275 3327", "structure_Å": "O1 0.00 0.00 0.54; C2 0.17 -1.90 0.55; O3 -0.33 -2.22 1.73; H4 -1.31 -2.35 1.65; Ru(s) -0.57 0.36 -1.41; Ru(s) 1.72 0.59 -0.16; Ru(s) -0.27 -2.34 -1.38; Ru(s) 2.04 -2.08 -0.15"}}, "run_times": ["a search for a fragment's poses with the learned potential PET-MAD (84 atoms): 868 s on 16 vCPUs (Intel Xeon).", "a search for a step's saddles with the learned potential PET-MAD (84 atoms): 1,000 s on 16 vCPUs (AMD EPYC).", "rev-vdW-DF2 search for a saddle and its ends in our DFT code, with the learned potential PET-MAD choosing the steps (84 atoms): 1,244 s on 16 vCPUs (AMD EPYC).", "rev-vdW-DF2 relaxation of a slab in our DFT code (80 atoms): 45 s on 16 vCPUs (AMD EPYC).", "rev-vdW-DF2 single point on a slab in our DFT code, with a search for lower electronic states, 3 runs (80 to 84 atoms): 29 to 501 s each on 16 vCPUs (AMD EPYC, Intel Xeon).", "r²SCAN+rVV10 single point on a slab in our DFT code, with a search for lower electronic states, 2 runs (80 to 84 atoms): 156 to 304 s each on 16 vCPUs (AMD EPYC, Intel Xeon).", "optB88-vdW single point on a slab in our DFT code, with a search for lower electronic states, 2 runs (80 to 84 atoms): 54 to 73 s each on 16 vCPUs (AMD EPYC).", "RPBE single point on a slab in our DFT code, with a search for lower electronic states, 2 runs (80 to 84 atoms): 37 to 56 s each on 16 vCPUs (AMD EPYC).", "searches for saddles and their ends with a learned potential, and not DFT (84 atoms): 17 s on one shared H100.", "rev-vdW-DF2 force constants of an adsorbate by finite differences in our DFT code (84 atoms): 644 s on 16 vCPUs (AMD EPYC)."]}